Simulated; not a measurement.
{"formula": "CsTlSbF5", "space_group": "Cmcm", "property": "effective masses", "method": {"name": "r²SCAN without spin–orbit coupling or phonons, as the bare bands' conductivity masses, averaged over each edge's carriers at 300 K", "program": "The DFT code and BoltzTraP2 26.3.1"}, "notes": ["A carrier's mass is the harmonic mean over directions.", "The distance to the next band is the least at one k-point, among the states within 0.1 eV of the edge.", "Spin–orbit coupling on its heavy atoms can change the masses markedly.", "The remaining notes are on the crystal's structure and ground state.", "Without spin–orbit coupling, the gap in r²SCAN of a halide of Tl or Pb is typically about 10% too narrow.", "With spin–orbit coupling a gap in r²SCAN is usually too narrow, so it needn't be nearer the real one than the gap without."], "caution": "Some of these results are doubtful; see the notes after them.", "structure": {"cell": {"a": 6.412, "b": 14.179, "c": 7.207}, "sites": [["Cs", "4c", 0, 0.0586, 0.25], ["Tl", "4c", 0, 0.7485, 0.25], ["Sb", "4c", 0, 0.4035, 0.25], ["F", "4c", 0, 0.2657, 0.25], ["F", "16h", 0.2333, 0.3765, 0.0552]], "relaxed_in": "r²SCAN", "starting_structure": "a calculated one, made by putting other elements into a structure from the Materials Project or the Crystallography Open Database and relaxing it with the learned potential PET-OMat"}, "values": {"electron_mass_mₑ": 0.87, "electron_masses_by_direction_mₑ": {"along b": 0.54, "along a": 0.87, "along c": 2.1}, "electron_density_of_states_mass_mₑ": 0.99, "effective_density_of_conduction_states_at_300_K_per_cm3": 2.5e+19, "conduction_bottom_at": "Γ", "distance_to_the_next_conduction_band_eV": 0.18, "hole_mass_mₑ": 8.2, "hole_masses_by_direction_mₑ": {"along c": 5.1, "along a": 8.1, "along b": 22}, "hole_density_of_states_mass_mₑ": 7.6, "effective_density_of_valence_states_at_300_K_per_cm3": 5.3e+20, "valence_top_at": "Γ", "distance_to_the_next_valence_band_eV": 0.0}, "ground_state": {"method": "r²SCAN", "program": "dft", "energy_above_hull_meV_per_atom": 16, "magnetic_order": "none"}, "notes_on_the_results": {"on_the_method": {"known_error": "We have no test on bands as narrow as its holes', whose masses depend strongly on the functional, and whose real carriers often hop as small polarons."}}, "run_times": {"this_property": ["r²SCAN single point with band energies, 5 runs (16 atoms, 36 k-points): from 10 s (bands at 37 k-points) to 27 s (bands at 320 k-points) on 16 vCPUs (Intel Xeon), summing to 83 s.", "BoltzTraP2, band interpolation and Boltzmann transport (16 atoms, 4 bands, 349 irreducible k-points): 5 s on 4 vCPUs (Intel Xeon).", "Together these used 22 vCPU-minutes."]}}